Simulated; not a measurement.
{"formula": "Mg4MnSe5", "space_group": "C2/m", "property": "magnetocrystalline anisotropy and orbital moments", "method": {"name": "r²SCAN with spin–orbit coupling, in the projected form, by second variation", "program": "dft", "known_error": "On insulators with first-row d³ or high-spin d⁵ ions in our tests, it missed the measured anisotropy by up to 0.35 meV per magnetic atom. On eight of those in the DFT code, second variation missed by up to 0.13 meV, which was half of that crystal's measured value, and gave the wrong sign for one with a tiny anisotropy. r²SCAN has no unique form for spins that can tilt. On 60 random magnets with small cells, in the DFT code but with older PAW data and coarser k-meshes, the spin–orbit part in its multicollinear form, which we trust less, differed from the projected form's by a median of 21%, and had the other sign for 6. In the projected form, second variation came within 10% of self-consistent runs for 56 of the 58 of those that had both."}, "notes": ["These values belong to the calculated collinear order, which may well not be the real one, and another order would have others.", "The anisotropy is for 0 K, and includes the dipolar energy. We haven't tested the orbital moments against measurements.", "The remaining notes are on the crystal's structure and ground state.", "A non-collinear magnetic order, of which none was calculated, may be lower.", "r²SCAN can choose the wrong magnetic order, or give one to a crystal that really has none."], "caution": "The crystal's structure or ground state is in some doubt; see the notes after the results.", "structure": {"cell": {"a": 12.82, "b": 3.867, "c": 9.47, "beta": 119.5}, "sites": [["Mg", "4i", 0.2003, 0, 0.8001], ["Mg", "4i", 0.4003, 0, 0.6006], ["Mn", "2a", 0, 0, 0], ["Se", "2c", 0, 0, 0.5], ["Se", "4i", 0.1996, 0, 0.2994], ["Se", "4i", 0.4004, 0, 0.0995]], "relaxed_in": "r²SCAN", "starting_structure": "a calculated one from the Alexandria database"}, "values": {"anisotropy_constant_MJ_per_m3": 0.006, "anisotropy_energy_meV_per_magnetic_atom": 0.0076, "easy_axis": "[1 0.05 −0.99]", "hard_axis": "[0.01 1 0.02]", "direction_is_clear_of_the_known_error": false, "orbital_moments_μB": {"spins along [1 0.05 −0.99]": {"Mn": 0.012}, "spins along [0.66 −0.11 1]": {"Mn": 0.012}}}, "ground_state": {"method": "r²SCAN", "program": "dft", "energy_above_hull_meV_per_atom": 22, "magnetic_order": "antiferromagnetic"}, "notes_on_the_results": {"notes": ["In the calculated order, spins are opposed in all of the Mn–Mn pairs at 3.87 Å. The real crystal's pattern can be another.", "Spin–orbit coupling is added to the collinear state by second variation. In r²SCAN the spin moments within atomic spheres are Mn ±4.45 μB. Without spin–orbit coupling, and on a rough k-mesh, the gap is about 2.0 eV.", "The easiest direction comes out as [1 0.05 −0.99]. Spins along [0.66 −0.11 1] cost 0.0076 meV per magnetic atom more, and along [0.01 1 0.02], the hardest, 0.0532. The barrier between the first two is K = 0.0060 MJ/m³, to within about 0.0009 from the k-points and their smearing. K is less than semilocal functionals usually miss by in an insulator, so which direction is easier isn't settled. The order has less symmetry than the crystal, and this is for the domain whose spins are reversed by the shortest step along [110] and kept by that along [1 −1 0].", "In meV per magnetic atom, the energy along [0.66 −0.11 1] less that along [1 0.05 −0.99] is made of +0.0108 from spin–orbit coupling in second variation and −0.0032 from the dipolar fields between the atoms (without a sample's shape). Half the change in each element's spin–orbit energy is Mg +0.0000, Mn −0.0004, Se +0.0110. That splits what two elements cause together equally between them, and would add up to the first part if second order were exact.", "Orbital moments are means over a site's atoms, projected on orthogonalised (Löwdin) atomic orbitals, in second variation, and positive where parallel to the atom's spin.", "The dipolar part is summed over the spin density of the run without spin–orbit coupling. It leaves out each atom's field on itself, taking an atom to be all the points that lie nearest to it. With touching spheres as the atoms, it would be −0.0034 meV per magnetic atom, in place of −0.0032.", "In its projected form, r²SCAN sees the spin density only along the direction that is being tested, so a tilt of the spins away from that direction has no exchange field.", "The finest k-mesh has 288 points, with a smearing of 0.05 eV. The directions are compared by their free energies at that smearing. The PAW data and the cutoff, of 528 eV, are the defaults of the DFT code.", "The remaining notes are on the crystal's structure and ground state.", "Another structure of this formula, one built by analogy with a form of Zn₄MnSe₅, in space group Cm, lies 14 meV per atom below the crystal.", "Without a U, the gap in r²SCAN of a compound with moments on an open d shell can be several times too narrow."]}, "run_times": {"this_property": ["r²SCAN single point (20 atoms, 36 k-points, spin-polarised): 43 s on 8 vCPUs (Intel Xeon).", "NumPy and SciPy, dipolar sum over the spin density: 16 s on 8 vCPUs (Intel Xeon).", "r²SCAN single point with force-theorem magnetic anisotropy, continued from the converged state (20 atoms, 36 k-points, 288-point k-mesh for the non-self-consistent bands, spin-polarised): 13 min on 8 vCPUs (Intel Xeon).", "Together these used 1.9 vCPU-hours."]}}